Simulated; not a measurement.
{"formula": "Y4AgTe2Se", "space_group": "P2/m", "property": "plasma frequency and Fermi velocity", "method": {"name": "r²SCAN+rVV10", "program": "The DFT code and BoltzTraP2 26.3.1", "known_error": "In our tests on 28 metals, its plasma frequencies missed the measured ones by 13% in the median and were mostly too high, most of all in the magnets Fe and FeSn, at 1.7 and 2.6 times the measured."}, "notes": ["BoltzTraP2 interpolated the bands from 708 irreducible k-points. The sums over the Fermi surface are at 300 K, without spin–orbit coupling. The plasma frequency is Drude's, unscreened. All electrons are taken to have one mean free path λ, which isn't calculated. Correlations that make electrons heavier are left out."], "values": {"plasma_frequency_eV": 2.74, "rms_fermi_velocity_1e5_m_per_s": 3.75, "resistivity_times_mean_free_path_1e-16_ohm_m2": 26.4, "lowest_plasma_frequency_eV": 2.35, "highest_plasma_frequency_eV": 3.0, "resistivity_times_mean_free_path_along_best_axis_1e-16_ohm_m2": 22.0, "resistivity_times_mean_free_path_along_worst_axis_1e-16_ohm_m2": 36.3}, "structure": {"cell": {"a": 7.396, "b": 4.134, "c": 7.448, "beta": 108.38}, "sites": [["Ag", "1a", 0, 0, 0], ["Y", "2m", 0.2275, 0, 0.7421], ["Y", "2n", 0.2276, 0.5, 0.2406], ["Te", "1e", 0.5, 0.5, 0], ["Te", "1g", 0.5, 0, 0.5], ["Se", "1f", 0, 0.5, 0.5]], "relaxed_in": "r²SCAN+rVV10", "starting_structure": "a calculated one from the Alexandria database"}, "ground_state": {"method": "r²SCAN+rVV10", "program": "dft", "energy_above_hull_meV_per_atom": 47, "magnetic_order": "none"}, "notes_on_the_results": {"notes": ["The plasma frequency is 3.00 eV at 9° from the normal to the bc plane, 2.84 along b and 2.35 at 9° from c, with a root mean square of 2.74. On their own k-mesh, these sums have 0.55 states per eV and atom at the Fermi level.", "The resistivity times λ is 22.0 × 10⁻¹⁶ Ω m² at 7° from the normal to the bc plane, 24.7 along b and 36.3 at 7° from c, with a harmonic mean of 26.4."]}, "run_times": {"this_property": ["r²SCAN+rVV10 single point with band energies, 5 runs (8 atoms, 240 k-points): from 10 s (bands at 100 k-points) to 20 s (bands at 708 k-points) on 16 vCPUs (AMD EPYC), summing to 77 s.", "BoltzTraP2, band interpolation and Boltzmann transport, 3 runs (8 atoms, 5 bands): from 2 s (100 irreducible k-points) to 4 s (708 irreducible k-points) on 4 vCPUs (Intel Xeon), summing to 9 s.", "Together these used 21 vCPU-minutes."]}}